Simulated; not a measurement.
{"formula": "HgCl", "space_group": "I4/mmm", "property": "an insulator's quasiparticle gap, with spin–orbit coupling", "method": {"name": "G₀W₀ with spin–orbit coupling, starting from the crystal as relaxed in r²SCAN+rVV10", "program": "dft", "run_in": "G₀W₀ with spin–orbit coupling", "as_run": ["G₀W₀ from r²SCAN, by the DFT code, on the structure that r²SCAN+rVV10 relaxed in the DFT code, with the screening's full dependence on frequency and without phonons. Each band edge is then moved as spin–orbit coupling moves it in r²SCAN."], "by_quantity": ["band gap, least direct gap: G₀W₀ from r²SCAN, plus r²SCAN's shift by spin–orbit coupling"], "in_general": "One step of many-body perturbation theory corrects the band edges, usually r²SCAN's. With elements beyond Ni, each then moves as spin–orbit coupling moves it in r²SCAN. Excitons and phonons are left out. On 23 heavy-atom crystals it missed measured gaps by 0.2 eV on average and 0.9 at worst, mostly too wide. Beyond those, CsF's was 0.8 too narrow. Copper's filled d levels make gaps about 1 eV too narrow, probably partly because our basis is incomplete. The DFT code calculates the quasiparticle levels, and r²SCAN's with and without the coupling. Our own scripts extrapolate the first in plane waves and k-points, interpolate them onto the crystal's denser bands, and add the coupling's effect.", "caveats": ["No parameter was fitted to measurement, but r²SCAN is G₀W₀'s usual start here because it came nearest to measured gaps in tests, which may have included this crystal."]}, "notes": ["G₀W₀ from r²SCAN, by the DFT code, on the structure that r²SCAN+rVV10 relaxed in the DFT code, with the screening's full dependence on frequency and without phonons. Each band edge is then moved as spin–orbit coupling moves it in r²SCAN."], "caution": "Some of these results are doubtful; see the notes after them.", "structure": {"cell": {"a": 4.411, "c": 11.014}, "sites": [["Hg", "4e", 0, 0, 0.1161], ["Cl", "4e", 0, 0, 0.3389]], "relaxed_in": "r²SCAN+rVV10", "starting_structure": "a measured one from the Crystallography Open Database"}, "values": {"band_gap_by_G₀W₀_plus_r²SCAN's_shift_by_spin–orbit_coupling_in_eV": 4.0, "least_direct_gap_by_G₀W₀_plus_r²SCAN's_shift_by_spin–orbit_coupling_in_eV": 4.57, "excess_of_the_least_direct_gap_over_the_band_gap_by_G₀W₀_plus_r²SCAN's_shift_by_spin–orbit_coupling_in_eV": 0.58}, "notes_on_the_results": {"notes": ["Band gap in G₀W₀, with spin–orbit coupling: 4.00 eV, indirect, from the zone-boundary point k = (0.5, 0, 0.5) to a point near k = (0, 0, 0.67). The least direct gap is 4.57 eV, at a point near k = (0, 0, 0.85). Here k is in the reciprocal axes of the conventional cell. Without the coupling the band gap is 3.99 eV. The steps and the error that follow are of that gap.", "In r²SCAN without rVV10, G₀W₀'s two edge states lie 2.69 eV apart. With bare exact exchange in place of r²SCAN's exchange and correlation they would lie 9.0 eV apart, so screening takes back 5.0 eV. The quasiparticles' weights Z are 0.79 at the top and 0.81 at the bottom.", "Convergence: 64 k-points, with the screening and the empty bands cut off at 100 eV, give an unconverged 3.98 eV. Extrapolating the mesh, from 32 and 64 points, changes that by −0.01 eV. Extrapolating the basis, by runs with harder PAW files and cutoffs of up to 260 eV on a coarser mesh, and by a remainder that is fitted to higher cutoffs in small cells, changes it by +0.02 eV. An edge lies between the mesh's points, where the correction is interpolated. The numerical error is about ±0.11 eV, mostly from interpolating between the mesh's k-points."], "on_the_method": {"caveats": ["An edge lies between the mesh's points, where the correction is interpolated. The numerical error is about ±0.11 eV, mostly from interpolating between the mesh's k-points."], "uncertainty_of_the_calculation": {"band gap": "0.11 eV"}}}, "run_times": {"this_calculation": ["G₀W₀@r²SCAN quasiparticle energies with their ground state, 6 runs (4 atoms): from 46 s (16 k-points, 270 bands, 100 eV screening cutoff) to 11 min (16 k-points, 1,047 bands, 260 eV screening cutoff) on 4 vCPUs (Intel Xeon), summing to 21 min.", "r²SCAN+rVV10 single point with band energies, 2 runs (4 atoms, 75 k-points, bands at 3 k-points): 3 to 9 s each on 4 vCPUs (Intel Xeon).", "r²SCAN single point, 2 runs (4 atoms): 3 s (75 k-points) and 11 s (400 k-points) on 4 vCPUs (Intel Xeon).", "r²SCAN single point with band energies, 4 runs (4 atoms, 75 k-points): from 3 s (bands at 3 k-points) to 18 s (bands at 62 k-points) on 4 vCPUs (Intel Xeon), summing to 34 s.", "r²SCAN+SOC single point with band energies (4 atoms, 75 k-points, with a search for the band edges over many further k-points): 16 s on 16 vCPUs (Intel Xeon).", "Together these used 90 vCPU-minutes."]}}